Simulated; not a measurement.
{"formula": "RbTlSnCl6", "space_group": "P-31c", "property": "electric field gradients and quadrupole couplings", "method": {"name": "r²SCAN+rVV10", "program": "dft", "known_error": "In our tests on 74 crystals, 83 quadrupole couplings of various elements lay typically 10% from the measured ones, and within 25% four times in five, though small ones can be far off."}, "notes": ["The gradients are for atoms at rest. Vzz is the tensor's principal value of largest size. A coupling is the size of eQVzz/h, for the isotope's tabulated quadrupole moment Q (Stone, IAEA, INDC(NDS)-0833, 2021).", "Spin–orbit coupling is left out, which can move the gradients at and beside Tl and Sn. In our tests it moved some heavy elements' by next to nothing, and Bi's in Bi₂Se₃ by over half.", "We haven't compared a gradient at Tl with measurement, so the known error doesn't cover it.", "The remaining notes are on the crystal's structure and ground state.", "Without spin–orbit coupling, the gap in r²SCAN+rVV10 of a halide of Tl or Pb is typically about 10% too narrow."], "values": {"sites": {"Rb": {"Vzz_1e21_V_per_m2": 2.81, "asymmetry": 0.0, "isotope": "87Rb", "quadrupole_coupling_size_MHz": 9.06, "highest_NQR_line_MHz": 4.53}, "Tl": {"Vzz_1e21_V_per_m2": 6.89, "asymmetry": 0.0}, "Sn": {"Vzz_1e21_V_per_m2": 0.36, "asymmetry": 0.0}, "Cl": {"Vzz_1e21_V_per_m2": 17.7, "asymmetry": 0.14, "Vzz_axis": "towards a neighbouring Sn", "isotope": "35Cl", "quadrupole_coupling_size_MHz": 34.9, "highest_NQR_line_MHz": 17.5}}}, "structure": {"cell": {"a": 7.779, "c": 10.906}, "sites": [["Rb", "2c", "1/3", "2/3", 0.25], ["Tl", "2b", 0, 0, 0], ["Sn", "2d", "2/3", "1/3", 0.25], ["Cl", "12i", 0.0794, 0.4054, 0.6206]], "relaxed_in": "r²SCAN+rVV10", "starting_structure": "a calculated one from the Alexandria database"}, "ground_state": {"method": "r²SCAN+rVV10", "program": "dft", "energy_above_hull_meV_per_atom": 92, "magnetic_order": "none"}, "notes_on_the_results": {"notes": ["Among the atoms of Cl, Vzz lies along 6 different directions.", "By Löwdin's projections, Cl's p orbital along the axis of Vzz holds 1.61 electrons, and the two across it 1.93 each on average. These counts move charge from anions to cations, so they compare only between sites with like neighbours, and to about 0.03 electron. In our tests such counts followed large changes of a gradient, but not always those of about 10%."]}, "run_times": {"this_property": ["r²SCAN+rVV10 single point with electric field gradients (18 atoms, 81 k-points): 11 s on 16 vCPUs (Intel Xeon).", "r²SCAN+rVV10 single point (18 atoms, 81 k-points): 20 s on 16 vCPUs (Intel Xeon).", "Together these used 8.3 vCPU-minutes."]}}